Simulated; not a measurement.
{"formula": "BaSr3F8", "space_group": "Pm-3m", "property": "point defect", "of": {"defect": "Li on Sr's site"}, "method": {"name": "r²SCAN supercell at one k-point, searched from several starting structures in PBEsol, corrected for its size, and set against HSE06's band edges", "program": "VASP 6.6.1, with our DFT code for the band edges and the permittivity, and pydefect 0.10.1 for the correction", "known_error": "Twenty-four acceptors' levels were 0.26 eV from measured ones on average, and mostly too deep; formation energies were 0.5 eV off for Schottky and Frenkel pairs, nearly all in halides, and a like calculation of neutral oxygen vacancies was 0.8 eV off."}, "notes": ["Charges from +1 to −1 were calculated, in a supercell of 48 atoms whose images lie 10.2 Å apart. There, at one mean-value k-point, away from Γ, VASP relaxed eleven defect structures with PBEsol, and then, with r²SCAN, the best at each charge that the defect held. A relaxation stops, often at its first step in the second functional, once it is predicted to gain under 4 meV more in the first or 8 meV in the second, and that gain is counted. One that runs out of steps may have up to 50 meV left. The size correction (after Kumagai and Oba) uses a static permittivity of 7.0.", "The remaining notes are on the crystal's structure and ground state.", "The gap of a halide in r²SCAN is typically 25 to 35% too narrow, by our tests."], "caution": "Some of these results are doubtful; see the notes after them.", "structure": {"cell": {"a": 5.894}, "sites": [["Ba", "1a", 0, 0, 0], ["Sr", "3c", 0, 0.5, 0.5], ["F", "8g", 0.2574, 0.2574, 0.2574]], "relaxed_in": "r²SCAN", "starting_structure": "a calculated one from the Alexandria database"}, "values": {"host_band_gap_eV": 8.62, "stable_charges": [1, 0, -1], "transition_levels": [{"charges": "+1/0", "above_valence_band_eV": 1.17, "below_conduction_band_eV": 7.46}, {"charges": "0/-1", "above_valence_band_eV": 1.38, "below_conduction_band_eV": 7.24}], "formation_energy_with_fermi_level_at_valence_band_top_eV": {"+1": 1.64, "0": 2.81, "-1": 4.19}, "formation_energy_with_fermi_level_in_mid_gap_eV": -0.12, "growth_for_these_energies": {"favours_the_defect": "most", "chemical_potentials_from_elements_at_0_K_eV": {"Li": -5.34, "Sr": -10.54}, "in_equilibrium_with": ["the phases into which the crystal would decompose, in its place", "F₂ gas at 1000 K and 1 bar", "solid BaF₂ from the Materials Project", "solid SrF₂ from the Materials Project", "solid LiBaF₃ from the Materials Project"]}, "unpaired_electrons": {"+1": 0, "0": 1, "-1": 0}}, "ground_state": {"method": "r²SCAN", "program": "our DFT code", "energy_above_hull_meV_per_atom": 14, "magnetic_order": "none"}, "notes_on_the_results": {"notes": ["Aligned by the mean electrostatic potential, HSE06's valence-band top lies 1.02 eV below r²SCAN's, and its conduction-band bottom 0.39 eV above r²SCAN's, whose gap is 7.22 eV with the supercell's settings. Unless it is said below, a deep level stays put while those edges move, so its depth changes by that edge's shift.", "At a charge of −1, it has 4 F at 2.03 to 2.11 Å, where Sr had 8 F at 2.53 Å (of which 4 F are now 3.35 to 3.41 Å away), and lies 0.9 Å off the site. At a charge of 0, with one unpaired electron and 63% of the atoms' spin on eight F, it has 4 F at 2.03 to 2.09 Å, where Sr had 8 F at 2.53 Å (of which 4 F are now 3.30 to 3.35 Å away), and lies 0.9 Å off the site. At a charge of +1, it has 5 F at 1.96 to 2.43 Å, where Sr had 8 F at 2.53 Å (of which 3 F are now 2.96 to 3.57 Å away), and lies 1.1 Å off the site, and one F atom has moved 1.6 Å towards the defect's site, and two F have formed a bond of 1.68 Å.", "These energies put the crystal 14 meV per atom above its competing phases of other formulas, which is within the functional's error, so it is taken as level with them, which narrows the chemical potentials' range or fixes them.", "The following capture's numbers are only for information, and aren't settled, since its level may in truth be shallow. At a charge of 0 the defect can capture an electron from the conduction-band bottom, which frees 7.24 eV. The atoms then move, by 0.9 amu^½ Å in mass-weighted distance, and give 0.64 eV to phonons, so the emission peaks at 6.61 eV. Of that relaxation, 0.55 eV is the correction for the cell's size, mostly for the ions' polarisation beyond it. The motion and its forces are only those within the cell. By the forces that set off that motion, the phonons' mean energy is 35 meV, and so the Huang–Rhys factor is 18. That makes the band 0.35 eV wide at half its height in the cold, and 0.46 eV at 300 K. The two states' parabolas cross 17.2 eV up, which is the classical barrier to capture without light. Any error in HSE06's gap passes into these energies.", "Not every starting structure settled in the search for a distortion that traps a hole at a charge of −1, so a lower state at a charge of 0 may have been missed.", "These further numbers aren't settled. At a charge of 0 the search for a trapped hole found one that is bound by 2.93 eV, but without the hole that structure relaxes in PBEsol to 0.24 eV below the counted one at −1. The distortion that traps the hole costs 3.00 eV, so that its light would peak at 2.70 eV.", "F₂ is taken as no richer than at 1000 K and 1 bar, and all else is at 0 K. With the Fermi level less than 4.43 eV below the conduction-band bottom its energy is below zero, so it would form until it had pushed the Fermi level back.", "The depth of the level (0/−1) is nearly all the valence-band top's move to HSE06's and the size correction, so it may in truth be shallow. By this method, the last hole at a charge of +1 is bound hardly more deeply, if at all, than one that traps itself in the perfect crystal, which gains 1.59 eV with its self-interaction avoided. So it may belong or pass to the host, and that charge may not be stable. The charge 0 is stable by only 0.11 eV, which is within this method's error, so it may not be stable at all. This Li has no valence electron left to give once the defect's charge is −1, so at +1 the further holes are on the host's atoms. Only the nearest neighbours are listed, so longer bonds may be left out. HSE06 often makes so wide a gap too narrow, by a few tenths of an eV or, in the widest, by over 2 eV, so levels may lie further from one edge or both than is given, and one just inside the true gap may be missed. The edges' error also passes into the formation energies of charged states, and of those with a shallow or localised carrier."]}, "run_times": {"this_property": ["Our DFT code, r²SCAN single point (12 atoms, 54 k-points): 6 s on 4 vCPUs (AMD EPYC).", "Our DFT code, HSE06 single point (12 atoms, 32 k-points): 12 s on 16 vCPUs (AMD EPYC).", "Our DFT code, r²SCAN single point with band energies (12 atoms, 5×5×5 k-mesh, bands at 4 k-points): 7 s on 4 vCPUs (AMD EPYC).", "Our DFT code, r²SCAN DFPT Γ-point phonons, permittivity and Born charges with their ground state (12 atoms, 54 k-points, further k-points of its own for the field's response): 15 s on 16 vCPUs (AMD EPYC).", "pydefect, finite-size charge corrections, 18 runs: 2 to 3 s each on 4 vCPUs (AMD EPYC), summing to 43 s.", "Its runs, timed or not, include those on the perfect crystal, and any on an element, but not those behind its hull of competing phases."]}}